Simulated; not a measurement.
{"formula": "RbAgBiF5", "space_group": "C2/c", "property": "band gap", "method": {"name": "HSE06, without phonons or spin–orbit coupling, but for the values that name the coupling", "program": "dft", "known_error": "In our tests on 56 compounds of Tl, Pb or Bi, HSE06 without spin–orbit coupling missed the measured gap by 0.5 eV on average, and was usually too wide."}, "notes": ["The change that spin–orbit coupling makes to the gap is from HSE06 made self-consistent with it.", "In our tests on 16 gaps under 4 eV, HSE06 with the coupling was 0.2 eV narrower than measured on average, and it can be 1 eV narrower in an ionic crystal.", "Coordinates of k are in the reciprocal axes of the conventional cell."], "structure": {"cell": {"a": 7.11, "b": 11.017, "c": 8.31, "beta": 103.07}, "sites": [["Rb", "4e", 0, 0.3483, 0.25], ["Ag", "4e", 0, 0.664, 0.25], ["Bi", "4a", 0, 0, 0], ["F", "4e", 0, 0.0879, 0.25], ["F", "8f", 0.1088, 0.1808, 0.6044], ["F", "8f", 0.1883, 0.4431, 0.9672]], "relaxed_in": "r²SCAN", "starting_structure": "a calculated one from the Alexandria database"}, "values": {"band_gap_eV": 4.56, "gap_type": "indirect", "valence_top_at": "zone-boundary point k = (0, 1, 0)", "conduction_bottom_at": "zone-boundary point k = (0.5, 0.5, 0)", "least_direct_gap_eV": 4.75, "least_direct_gap_at": "zone-boundary point k = (0.5, 0.5, 0)", "band_gap_with_spin_orbit_eV": 4.09, "least_direct_gap_with_spin_orbit_eV": 4.21}, "ground_state": {"method": "r²SCAN", "program": "dft", "energy_above_hull_meV_per_atom": 92, "band_gap_eV": 3.37, "band_gap_with_spin_orbit_eV": 3.01, "magnetic_order": "none"}, "run_times": {"this_property": ["HSE06 single point with band energies, 2 runs (16 atoms): 15 s (12 k-points, bands at 1 k-point) and 17 s (18 k-points, bands at 4 k-points) on 16 vCPUs (Intel Xeon).", "HSE06+SOC single point with band energies (16 atoms, 12 k-points, bands at 1 k-point): 87 s on 16 vCPUs (Intel Xeon).", "Together these used 32 vCPU-minutes."]}}